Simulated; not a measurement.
{"material": "amorphous As₃₇Sb₂₂Te₄₁", "family": "infrared chalcogenide glasses", "design": {"base": "Te", "second": "Sb", "second_percent": 22, "third": "As", "third_percent": 37, "fourth": null, "fourth_percent": 0}, "nominal_atomic_percent": {"As": 37.0, "Sb": 22.0, "Te": 41.0}, "method": "One cell of this glass, which learned potentials quenched from the melt and DFT then relaxed. One cell's values scatter about the glass's. The melts were cooled under a load, which was chosen to bring six trial glasses near their measured densities. So fast a quench leaves more disorder than a real glass has, and the composition may really crystallise or unmix. VASP then calculated the cells in r²SCAN+rVV10 at one k-point, without spin. A cell counts as relaxed if no force is over 0.15 eV/Å. A learned potential proposes how the ions follow a strain or a field, and directions in which it slides are pinned. That can leave one cell's modulus a fifth too high. The moduli are Voigt's averages, an upper bound. Neighbours are counted within 0.4 Å of the sum of their covalent radii but not across four-membered rings, and their means are over the atoms. The mean bond length averages each kind of bond's median. The formation energy is from the elements' crystals and molecules, whose runs had their own cutoff and k-meshes, with no correction. The electrons' responses are plain r²SCAN's. The spectrum is of independent electrons on a finer mesh, with the empty bands raised by HSE06's shift. Tauc's line is fitted where α is 100,000 to 400,000 per cm. The index is at 1550 nm, from that spectrum alone. The index leaves out the defects' absorption, below the Tauc gap or under 0.25 eV in r²SCAN. A nearly gapless cell's index can be a fifth from the others'.", "check_against_measurements": {"summary": "Against measurements on chalcogenide films and glasses, this method's mean error, and its root-mean-square error in a change, were: density 3% low and 4% (32 cases, and 1 with no value); Young's modulus 14% low and 20% (32 cases); index 7% high and 11% (18 cases); dielectric constant κ 4% high and 24% (8 cases, and 2 with no value); Tauc gap 22% low and 29% (27 cases). Over amorphous materials of all sorts, they were 1% high and 2% for 50 bond lengths, and 1% high and 13% for 53 coordination numbers. Between like materials the Tauc gap did no better than predicting no change. There were too few cases to judge dielectric constant κ. No formation energy or thermal conductivity was compared.", "properties": {"density": {"bar": "met", "least_change_taken_as_resolved": "10%"}, "Young's modulus": {"bar": "missed, with an error in a change of 20%, against a bar of 13% and 44% for predicting no change", "least_change_taken_as_resolved": "22%"}, "refractive index": {"bar": "missed, with an error in a change of 11%, against a bar of 3.5% and 22% for predicting no change", "least_change_taken_as_resolved": "13%"}, "mean bond length": {"bar": "missed, with an error in a change of 2.7% among films, against a bar of 2% and 22% for predicting no change", "least_change_taken_as_resolved": "4%"}, "mean coordination number": {"bar": "missed, with an error in a change of 13% (15% among films), against a bar of 10% and 69% for predicting no change", "least_change_taken_as_resolved": "17%"}}, "failed": {"Tauc gap, between like materials": "an error in a change of 29%, against a bar of 9% and 24% for predicting no change"}}, "atoms_in_the_cell": {"As": 38, "Sb": 22, "Te": 42}, "density_g_per_cm3": 5.624, "youngs_modulus_gpa": 22.807, "mean_coordination": 2.647, "mean_bond_length_angstrom": 2.703, "formation_energy_ev_per_atom": 0.076, "refractive_index": 4.759, "tauc_gap_ev": 0.528, "bulk_modulus_gpa": 19.401, "shear_modulus_gpa": 8.744, "hse06_gap_between_levels_at_gamma_ev": 0.388, "failures": ["It gave no response to a field. Its gap in r²SCAN is under 0.25 eV, which is too narrow for a finite field."], "structure_from_the_learned_potential": {"cubic_cell_side_angstrom": 14.661, "positions_angstrom": {"As": [[8.599, 3.045, 7.48], [0.693, 5.63, 5.889], [4.288, 7.096, 9.415], [3.179, 9.03, 3.593], [11.311, 9.928, 12.792], [8.905, 10.568, 12.46], [13.862, 14.004, 7.502], [13.763, 13.114, 2.227], [11.027, 6.373, 8.405], [9.594, 12.18, 0.282], [1.096, 14.051, 10.447], [0.206, 6.432, 8.834], [3.108, 6.07, 5.643], [11.928, 11.458, 14.625], [0.762, 7.245, 2.499], [7.718, 13.983, 7.932], [10.178, 14.148, 7.887], [14.132, 0.967, 9.354], [5.878, 0.032, 11.302], [0.308, 8.049, 5.521], [14.469, 10.819, 3.008], [0.676, 13.688, 0.413], [0.069, 12.253, 9.07], [9.359, 13.948, 13.22], [2.676, 8.529, 5.985], [5.86, 4.712, 6.925], [12.932, 4.823, 8.712], [10.793, 9.267, 5.888], [3.672, 5.276, 7.926], [7.56, 5.012, 8.687], [2.202, 11.307, 3.49], [2.052, 6.661, 0.417], [7.168, 1.709, 10.078], [12.191, 7.332, 6.506], [13.972, 8.473, 7.758], [2.482, 8.809, 9.017], [7.073, 12.859, 10.112], [9.308, 12.602, 11.127]], "Sb": [[5.858, 6.586, 1.641], [7.632, 11.482, 6.911], [1.478, 14.458, 6.157], [12.993, 7.44, 1.27], [14.585, 6.959, 11.471], [10.033, 6.483, 11.587], [5.17, 2.252, 3.057], [9.354, 7.311, 2.726], [0.904, 3.102, 12.216], [2.529, 11.725, 0.385], [6.744, 14.171, 13.82], [5.678, 9.802, 4.272], [12.467, 2.071, 0.486], [1.908, 1.322, 1.171], [8.856, 2.588, 1.817], [3.394, 2.27, 9.365], [1.58, 11.546, 6.089], [5.223, 2.082, 7.067], [10.449, 14.646, 5.257], [7.189, 13.277, 3.063], [13.621, 12.833, 12.886], [10.762, 1.979, 8.684]], "Te": [[11.82, 8.181, 10.22], [5.815, 11.326, 12.948], [5.921, 8.165, 12.724], [6.27, 4.073, 10.806], [7.505, 4.764, 3.232], [3.934, 14.423, 2.389], [12.042, 2.477, 5.452], [11.615, 5.581, 2.934], [7.668, 1.119, 4.578], [14.474, 4.082, 0.004], [2.42, 5.447, 11.818], [3.888, 8.582, 0.344], [12.565, 4.389, 11.258], [3.337, 12.337, 12.357], [6.867, 5.69, 13.797], [10.098, 10.445, 8.129], [0.347, 4.802, 3.396], [9.154, 11.898, 4.58], [5.829, 8.53, 7.756], [1.469, 9.378, 11.38], [12.754, 0.855, 12.6], [10.154, 4.482, 5.897], [8.073, 8.699, 10.769], [5.174, 12.481, 5.166], [6.663, 2.352, 0.081], [8.679, 7.721, 5.446], [10.317, 7.796, 14.056], [9.5, 1.822, 11.185], [6.622, 10.364, 1.738], [0.348, 9.967, 14.628], [11.432, 9.459, 2.534], [9.989, 14.227, 1.844], [4.456, 10.571, 9.055], [10.358, 3.686, 14.273], [3.121, 1.617, 13.292], [0.891, 2.809, 8.171], [3.255, 2.707, 5.164], [3.618, 4.868, 1.65], [14.42, 0.446, 3.824], [3.148, 14.111, 8.821], [13.474, 11.373, 5.5], [12.4, 12.311, 10.269]]}}, "structure_relaxed_by_dft": {"cubic_cell_side_angstrom": 14.758, "positions_angstrom": {"As": [[8.677, 3.021, 7.511], [0.68, 5.692, 6.046], [4.414, 7.105, 9.566], [3.095, 9.107, 3.725], [11.515, 9.987, 12.722], [9.078, 10.607, 12.38], [13.934, 14.14, 7.605], [13.794, 13.269, 2.276], [11.089, 6.365, 8.434], [9.566, 12.186, 0.143], [1.231, 14.192, 10.499], [0.204, 6.53, 8.923], [3.104, 6.182, 5.794], [11.944, 11.531, 14.649], [0.822, 7.158, 2.651], [7.707, 14.073, 7.949], [10.192, 14.129, 7.969], [14.33, 1.028, 9.457], [5.92, 0.032, 11.27], [0.317, 8.148, 5.632], [14.474, 10.988, 3.065], [0.579, 13.85, 0.447], [0.134, 12.393, 9.107], [9.444, 14.05, 13.243], [2.675, 8.627, 6.179], [5.978, 4.862, 6.96], [13.059, 4.875, 8.739], [10.753, 9.253, 5.988], [3.788, 5.31, 8.016], [7.705, 5.053, 8.728], [2.158, 11.42, 3.456], [1.99, 6.646, 0.492], [7.269, 1.73, 10.111], [12.258, 7.353, 6.547], [13.993, 8.548, 7.831], [2.589, 8.829, 9.298], [7.146, 12.931, 10.149], [9.412, 12.729, 11.135]], "Sb": [[5.566, 6.823, 1.859], [7.464, 11.57, 6.94], [1.433, 14.666, 6.229], [13.145, 7.452, 1.429], [14.632, 6.994, 11.564], [10.367, 6.318, 11.679], [5.291, 2.216, 3.075], [9.481, 7.366, 2.7], [0.937, 3.116, 12.301], [2.451, 11.902, 0.419], [6.824, 14.327, 13.756], [5.594, 9.91, 4.368], [12.481, 2.047, 0.382], [1.831, 1.366, 1.238], [8.856, 2.612, 1.672], [3.484, 2.391, 9.283], [1.712, 11.781, 6.074], [5.407, 2.213, 7.026], [10.618, 14.606, 5.358], [7.311, 13.457, 3.106], [13.686, 12.866, 12.953], [10.836, 1.882, 8.68]], "Te": [[11.877, 8.203, 10.255], [5.903, 11.253, 13.267], [5.944, 8.284, 12.507], [6.431, 4.117, 10.86], [7.553, 4.837, 2.978], [3.941, 14.556, 2.311], [12.136, 2.378, 5.265], [11.643, 5.532, 2.924], [7.961, 1.008, 4.727], [14.532, 4.006, 0.002], [2.381, 5.505, 11.942], [3.71, 8.666, 0.519], [12.585, 4.343, 11.27], [3.488, 12.272, 12.365], [7.138, 6.506, 14.293], [9.902, 10.387, 8.272], [0.427, 4.755, 3.578], [9.087, 11.85, 4.627], [5.821, 8.622, 7.855], [1.411, 9.402, 11.588], [12.83, 0.82, 12.625], [10.281, 4.434, 5.921], [8.177, 9.004, 10.493], [5.049, 12.585, 5.23], [6.554, 2.331, 14.748], [8.695, 7.699, 5.434], [10.623, 7.844, 14.013], [9.626, 1.785, 11.211], [6.332, 10.453, 1.764], [0.259, 10.161, 0.053], [11.636, 9.437, 2.783], [9.899, 14.176, 1.817], [4.592, 10.537, 9.602], [10.369, 3.694, 14.277], [3.045, 1.513, 13.403], [0.951, 2.814, 8.098], [3.37, 2.655, 5.142], [3.702, 4.784, 1.29], [14.475, 0.498, 3.879], [3.221, 14.304, 8.788], [13.652, 11.419, 5.639], [12.554, 12.307, 10.307]]}}, "run_times": ["melt and quench on a learned NEP in LAMMPS, and an anneal on PET-MAD-S 1.6, 6 runs (98 to 102 atoms): 681 to 878 s each on 4 vCPUs (AMD EPYC, Intel Xeon).", "r²SCAN+rVV10 relaxation in VASP, 6 runs (98 to 102 atoms): 730 to 2,977 s each on 16 vCPUs (AMD EPYC, Intel Xeon).", "r²SCAN response to a field in VASP (98 atoms): 2,263 s on 16 vCPUs (Intel Xeon).", "r²SCAN+rVV10 elastic constants in VASP, 6 runs (98 to 102 atoms): 974 to 1,740 s each on 16 vCPUs (AMD EPYC, Intel Xeon).", "HSE06 levels in VASP, 4 runs (98 to 102 atoms): 134 to 435 s each on 16 vCPUs (AMD EPYC, Intel Xeon).", "r²SCAN optical spectrum in VASP, 4 runs (98 to 102 atoms): 407 to 727 s each on 16 vCPUs (AMD EPYC, Intel Xeon).", "r²SCAN response to a field in VASP, with no result, 3 runs: 140 to 8,031 s each on 16 vCPUs (AMD EPYC, Intel Xeon)."]}